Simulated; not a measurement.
{"subject": "Segregation of Cu to the coincidence interface of Ir(111) with N-terminated wurtzite AlN(000-1)", "series": ["Guests at the coincidence interface of Ir(111) with N-terminated wurtzite AlN(000-1), in which the guest changes", "Cu at the interfaces of Ir (fcc), in which the other material or the faces that meet changes"], "method": "Plane-wave PAW r²SCAN, at a cutoff of 570 eV, with no spin–orbit coupling, zero-point energy or entropy. The periodic cell has 141 sites and one guest for every 0.77 nm² of the interface, 9.4 Å from its images. Its size is fixed, and its second interface, whose atoms are held, is 13.2 Å away across the Ir. The learned potential PET-MAD proposed forms at the interface from 18 starts. r²SCAN relaxed 5 of those forms, mostly the likeliest to be lowest. The perfect crystal, in a cell of 108 sites, was searched likewise. The starts had the guest both on sites and in holes, and an atom that it replaces goes to the perfect crystal. A guest beside a vacancy wasn't tried, and a large one may lie lower there. Nor was it tried on the sites of the AlN or inside that, where it may lie lower. Relaxations ran to 0.015 eV/Å, looser than the program's default, on 6 k-points with a Gaussian smearing of 0.25 eV. Each energy is a single point on 31 k-points, at a smearing of 0.15 eV, with a search for lower electronic states, extrapolated to no smearing. In those the program solves a few k-points and interpolates to the rest, which isn't its default, and the search's trials take a coarser mesh. The other cells' meshes are about as dense. The other methods are such single points on r²SCAN's lowest structures, scaled to their own volume of Ir: PBEsol (480 eV, lengths × 0.9959) and RPBE (480 eV, lengths × 1.011). Neighbours are an element's atoms up to 1.25 times as far as its nearest. A segregation energy is a form's energy less that of the guest's lowest form in the perfect crystal, so a negative one means that the interface binds it. Whether the guest would dissolve or precipitate isn't tested.", "known_errors": "In our tests on 6 cases at interfaces, twice the area moved the lowest segregation energy by 0.04 eV on average (8% of the mean size, and at most 0.11 eV), and the change in the work of separation by 0.07 eV on average (8% of the mean size, and at most 0.18 eV). Harder searches on other potentials found a form over 0.05 eV lower, in the bulk or at the interface, in none of 20 random cases, and on the faces in 4 of 20. None of those tests had a compound wire or SiO2. ", "lab_check": "Too few measurements could be compared to pass or fail our segregation energies at interfaces. Against the only one, a loosely measured enthalpy at Al's interface with Al₂O₃, r²SCAN bound the guest too weakly, by 57% of the measured size.", "clean_interface": {"method": "r²SCAN", "surface_cells_of_wire_and_partner": [4, 3], "angle_between_their_shortest_lattice_vectors_deg": 30.0, "wire_strain_percent": 0, "partner_principal_strains_percent": [1.0, 1.0], "wire_thickness_A": 13.2, "partner_thickness_A": 10.2, "wire_atoms_in_a_full_layer": 12, "wire_atoms_added_at_the_interface": -3, "wires_outer_layers": [{"atoms": 9, "spacing_from_the_partners_first_layer_A": 2.0}], "pairs_across_the_interface": {"Ir-Al": {"shortest_A": 3.0, "within_3.14_A": {"pairs_per_nm2": 23.4, "mean_A": 3.01}}, "Ir-N": {"shortest_A": 2.09, "within_2.54_A": {"pairs_per_nm2": 11.7, "mean_A": 2.09}}}, "work_of_separation_J_m2": 4.18, "parted_face": "The faces keep the interface's own arrangement or number of atoms, so they aren't both perfect.", "work_of_adhesion_against_a_perfect_face_J_m2": 3.05, "work_of_parting_one_layer_within_the_wire_J_m2": 5.05, "found_by": "learned potentials' searches over translations and the number of the wire's atoms, with the lowest forms relaxed in r²SCAN. The orientation and termination were chosen, and the interface was kept sharp."}, "in_the_perfect_crystal": [{"form": "in place of Ir", "r²SCAN": {"site_without_the_guest": {"neighbours": "12 Ir at a mean 2.72 Å", "Voronoi_volume_A3": 14.2}, "guest_to_neighbours_A": {"Ir": [2.71, 2.71, 2.71, 2.71, 2.71, 2.72, 2.72, 2.72, 2.72, 2.72, 2.72, 2.72]}, "guest_Voronoi_volume_A3": 14.2, "largest_move_of_the_host_A": 0.02, "guest_Bader_charge_e": 0.39, "guest_Hirshfeld_moment_muB": 0.0}, "PBEsol": {"guest_Hirshfeld_moment_muB": 0.0}, "RPBE": {"guest_Hirshfeld_moment_muB": 0.0}}], "at_the_interface": [{"form": "interstitial, 1.2 Å from the plane", "such_places_per_nm2": 3.91, "r²SCAN": {"nearest_site_of_the_clean_cell_A": 2.46, "guest_to_neighbours_A": {"Ir": [2.53, 2.53, 2.53, 2.57, 2.57, 2.57, 2.98, 2.98, 2.98], "Al": [2.69], "N": [2.87, 2.88, 2.88]}, "guest_Voronoi_volume_A3": 14.0, "largest_move_of_the_host_A": 0.07, "guest_Bader_charge_e": 0.39, "guest_Hirshfeld_moment_muB": 0.0, "segregation_energy_eV": -0.55}, "PBEsol": {"guest_Hirshfeld_moment_muB": 0.0}, "RPBE": {"guest_Hirshfeld_moment_muB": 0.0}}, {"form": "in place of Ir, 1.0 Å from the plane (the roomiest site)", "such_places_per_nm2": 11.72, "r²SCAN": {"site_without_the_guest": {"neighbours": "1 N at a mean 2.09 Å and 7 Ir at a mean 2.71 Å", "Voronoi_volume_A3": 15.9}, "guest_to_neighbours_A": {"N": [1.96], "Ir": [2.55, 2.67, 2.69, 2.74, 2.95, 2.95, 3.03]}, "guest_Voronoi_volume_A3": 16.4, "largest_move_of_the_host_A": 0.08, "guest_Bader_charge_e": 0.49, "guest_Hirshfeld_moment_muB": 0.0, "segregation_energy_eV": -0.41}}, {"form": "in place of Ir, 3.1 Å from the plane", "such_places_per_nm2": 11.72, "r²SCAN": {"site_without_the_guest": {"neighbours": "11 Ir at a mean 2.71 Å", "Voronoi_volume_A3": 15.0}, "guest_to_neighbours_A": {"Ir": [2.52, 2.66, 2.66, 2.67, 2.67, 2.73, 2.74, 2.75, 2.77, 2.79, 2.79]}, "guest_Voronoi_volume_A3": 14.9, "largest_move_of_the_host_A": 0.08, "guest_Bader_charge_e": 0.38, "guest_Hirshfeld_moment_muB": 0.0, "segregation_energy_eV": -0.01}}, {"form": "on a site of Ir, whose atom it has pushed into a hole, 1.0 Å from the plane", "such_places_per_nm2": 11.72, "r²SCAN": {"site_without_the_guest": {"neighbours": "1 N at a mean 2.09 Å and 7 Ir at a mean 2.71 Å", "Voronoi_volume_A3": 15.9}, "guest_to_neighbours_A": {"N": [1.96], "Ir": [2.57, 2.62, 2.66, 2.71, 2.96, 2.96, 3.03]}, "guest_Voronoi_volume_A3": 16.2, "largest_move_of_the_host_but_for_the_pushed_atom_A": 0.15, "guest_Bader_charge_e": 0.47, "guest_Hirshfeld_moment_muB": 0.0, "segregation_energy_eV": 0.21}}, {"form": "in place of Ir, 3.1 Å from the plane (the tightest site)", "such_places_per_nm2": 3.91, "r²SCAN": {"site_without_the_guest": {"neighbours": "12 Ir at a mean 2.71 Å", "Voronoi_volume_A3": 14.0}, "guest_to_neighbours_A": {"Ir": [2.64, 2.64, 2.64, 2.7, 2.7, 2.7, 2.7, 2.7, 2.7, 2.74, 2.74, 2.75]}, "guest_Voronoi_volume_A3": 13.9, "largest_move_of_the_host_A": 0.06, "guest_Bader_charge_e": 0.38, "guest_Hirshfeld_moment_muB": 0.0, "segregation_energy_eV": 0.46}}], "lowest_form": {"segregation_energy_eV": {"r²SCAN": -0.55, "PBEsol": -0.78, "RPBE": -0.47}, "agreement": "The methods agree on the sign. In r²SCAN, PBEsol and RPBE the interface binds the guest. They span 0.31 eV, or 40% of the largest."}, "cohesion": {"method": "The cell is parted between its two materials by 13 Å of vacuum, with a dipole correction, and relaxed. The change in the work of separation is the guest's energy on the faces less that in its lowest form at the interface (Rice and Wang's measure), so a positive one strengthens it and a negative one embrittles it. This is ideal brittle parting, with no plasticity, and it matters only as far as the guest gathers there. r²SCAN relaxed 5 of the potential's forms on the faces. The two materials stay joined at the cell's second interface.", "lab_check": "This sort missed its lab check, of the sign of a guest's effect on adhesion. With the guest in the lowest form that counted on either face, r²SCAN (in some cases r²SCAN+rVV10) had the right sign in 12 of 13 cases where it lowers a measured adhesion, and in 6 of 11 where it raises one (3 of 11 before we found values on oxides' faces unsound, and stopped counting them). With the guest kept on the wire's face those were 9 of 13 and 9 of 11. Most of the measurements are loose, and a bare face can be far more reactive than a real one.", "doubts": ["Some of these results are doubtful; see the notes after them."], "with_the_guest_on_the_face_of_the_wire": {"form": "added, 0.2 Å beyond the outermost plane of the face of Ir", "r²SCAN": {"guest_to_neighbours_A": {"Ir": [2.68, 2.68, 2.68, 2.68, 2.68, 2.68, 2.79, 2.79, 2.8]}, "largest_move_of_the_host_A": 0.14, "guest_Bader_charge_e": 0.39, "guest_Hirshfeld_moment_muB": 0.0, "change_in_work_function_eV": 0.05, "segregation_energy_eV": -1.86}, "PBEsol": {"guest_Hirshfeld_moment_muB": 0.0}, "RPBE": {"guest_Hirshfeld_moment_muB": 0.0}, "change_in_work_of_separation_eV_per_guest": {"r²SCAN": -1.31, "PBEsol": -1.29, "RPBE": -1.28}, "at_this_coverage": {"r²SCAN": {"J_m2": -0.27, "percent_of_the_clean_work": -6.5}}, "agreement": "The methods agree on the sign. In r²SCAN, PBEsol and RPBE it lowers the work of separation of the interface. They span 0.03 eV, or 2% of the largest."}, "with_the_guest_on_the_face_of_the_other_material": {"form": "added, 1.2 Å beyond the outermost plane of the face of AlN", "r²SCAN": {"guest_to_neighbours_A": {"N": [2.04, 2.04, 2.18], "Al": [2.49, 2.54, 2.54]}, "largest_move_of_the_host_A": 0.21, "guest_Bader_charge_e": 0.74, "guest_Hirshfeld_moment_muB": 0.43, "change_in_work_function_eV": -0.31, "segregation_energy_eV": -0.41}, "PBEsol": {"guest_Hirshfeld_moment_muB": 0.41}, "RPBE": {"guest_Hirshfeld_moment_muB": 0.39}, "change_in_work_of_separation_eV_per_guest": {"r²SCAN": 0.14, "PBEsol": -0.09, "RPBE": -0.17}, "at_this_coverage": {"r²SCAN": {"J_m2": 0.03, "percent_of_the_clean_work": 0.7}}, "agreement": "The methods disagree on the sign. In PBEsol and RPBE it lowers the work of this parting, which isn't the easiest. In r²SCAN it raises the work of this parting, which isn't the easiest. They span 0.31 eV, or 182% of the largest."}, "notes_on_the_results": {"doubts": ["In r²SCAN, PBEsol and RPBE, on the faces, the cell without the guest is magnetic, and the guest can change its moments.", "So its faces are metastable, and the value of a guest that disturbs them is unsure by up to about 1.0 eV."]}}, "structure": {"about": "The lowest form at the interface, relaxed in r²SCAN, in Å, from the guest outwards. The interface is normal to z.", "cell": [[8.156, 4.709, 0.0], [-8.156, 4.709, 0.0], [0.0, 0.0, 23.453]], "atoms": "Cu 0.00 0.00 0.00; Ir 1.26 2.18 0.18; Ir -2.52 0.00 0.18; Ir 1.26 -2.19 0.18; Ir -0.02 -1.59 -2.01; Ir -1.37 0.82 -2.01; Ir 1.39 0.77 -2.01; Al 0.00 0.00 2.69; N -1.85 0.00 2.20; N 0.93 -1.60 2.20; N 0.92 1.61 2.20; Ir -1.49 2.57 0.17; Ir -1.48 -2.58 0.17; Ir 2.97 0.00 0.17; Ir -2.72 -1.58 -1.94; Ir 0.00 3.15 -1.94; Ir 2.73 -1.57 -1.94; Al -2.72 1.57 2.72; Al 0.00 -3.14 2.72; Al 2.72 1.57 2.72; Al -2.72 -1.57 2.75; Al 0.00 3.14 2.75; Al 2.72 -1.57 2.75; N -1.80 -3.11 2.17; N -1.79 3.11 2.17; N 3.59 -0.01 2.17; Ir -1.35 -0.79 -4.20; Ir 1.36 -0.78 -4.20; Ir 0.00 1.57 -4.20; N 0.00 0.00 4.59; Ir -4.08 0.75 -1.97; Ir 4.11 0.80 -1.97; Ir -4.20 -2.13 0.17; Ir -4.21 2.13 0.17; Ir -2.72 1.57 -4.20; Ir 0.00 -3.15 -4.20; Ir 2.73 1.57 -4.20; N -4.51 -1.60 2.18; N -4.52 1.60 2.18; Al -1.81 0.01 5.19; Al 0.91 1.57 5.19; Al 0.90 -1.57 5.19; N -2.72 1.57 4.62; N 0.00 -3.14 4.62; N 2.72 1.57 4.62; N -2.72 -1.57 4.64; N 0.00 3.14 4.64; N 2.72 -1.57 4.64; Ir -4.08 -0.78 -4.20; Ir 4.08 -0.79 -4.20; Ir 5.41 -1.55 -1.97; Ir -5.46 -1.55 -1.97; Al -5.44 0.00 2.62; Al 5.44 0.00 2.62; Al -1.81 -3.15 5.18; Al -1.82 3.14 5.18; Al 3.63 0.01 5.18; Ir 0.00 0.00 -6.43; Ir -1.35 -2.35 -6.41; Ir 2.71 0.01 -6.41; Ir -1.36 2.34 -6.41; Ir -2.73 0.01 -6.41; Ir 1.37 2.36 -6.41; Ir 1.36 -2.37 -6.41; Ir 5.43 1.57 -4.20; Ir -5.44 1.57 -4.20; Al -4.53 1.56 5.18; Al -4.54 -1.57 5.18; Ir -6.77 0.80 -1.97; N 5.44 0.00 4.56; N -5.44 0.00 4.56; Ir 6.80 0.75 -1.97; N -1.81 0.01 7.08; N 0.91 1.57 7.08; N 0.90 -1.57 7.08; N -7.28 0.00 2.18; Al 0.00 0.00 7.65; Ir -7.90 0.00 0.17; N -1.82 3.14 7.08; N -1.81 -3.15 7.08; N 3.63 0.01 7.08; Ir 4.08 2.34 -6.41; Ir 4.09 -2.34 -6.41; Ir -6.79 -0.79 -4.20; Ir 6.80 -0.78 -4.20; Al -2.72 -1.57 7.64; Al 0.00 3.14 7.64; Al 2.72 -1.57 7.64; Al -2.72 1.57 7.67; Al 0.00 -3.14 7.68; Al 2.72 1.57 7.68; Ir -5.44 0.00 -6.43; Ir 5.44 0.00 -6.43; N -4.52 1.56 7.08; N -4.54 -1.57 7.08; Ir 1.36 0.80 -8.63; Ir 0.01 -1.58 -8.63; Ir -1.37 0.78 -8.63; Al -7.24 0.01 5.18; Ir 0.00 3.14 -8.62; Ir 2.72 -1.57 -8.62; Ir -2.72 -1.57 -8.62; Al -5.44 0.00 7.65; Al 5.44 0.00 7.65; N 0.00 0.00 9.53; Ir -2.71 3.13 -8.63; Ir 4.07 0.78 -8.63; Ir -1.36 -3.91 -8.63; Ir -4.08 0.80 -8.63; N 0.00 3.14 9.52; N -2.72 -1.57 9.52; N 2.72 -1.57 9.52; N -2.72 1.57 9.62; N 2.72 1.57 9.62; N 0.00 -3.14 9.62; N -7.25 0.01 7.08; Ir -5.43 -1.58 -8.63; Al 0.87 1.57 10.17; Al -1.80 -0.03 10.17; Al 0.92 -1.54 10.17; Ir 8.14 0.00 -6.41; Al -1.79 3.17 10.17; Al -1.85 -3.14 10.17; Al 3.64 -0.03 10.17; Ir 0.02 1.57 -10.83; Ir -1.37 -0.77 -10.83; Ir 1.35 -0.80 -10.83; N -5.44 0.00 9.53; N 5.44 0.00 9.53; Ir -6.81 0.78 -8.63; Al -4.51 -1.54 10.17; Al -4.56 1.57 10.17; Ir -2.72 1.57 -10.84; Ir 2.72 1.57 -10.84; Ir 0.00 -3.14 -10.84; Ir -1.36 3.91 -10.83; Ir -2.70 -3.14 -10.83; Ir 4.07 -0.77 -10.83; Ir -4.08 -0.80 -10.83; Ir -5.42 1.57 -10.83; Al -7.23 -0.03 10.17; Ir -6.81 -0.77 -10.83"}, "run_times": ["relaxations with the learned potential PET-MAD, which propose the guest's sites, 3 runs (108 to 141 atoms): 153 to 179 s each on 16 vCPUs (AMD EPYC, Intel Xeon).", "r²SCAN relaxation, 10 runs (108 to 142 atoms): 135 to 1,062 s each on 8 vCPUs (AMD EPYC, AMD EPYC 9755, Intel Xeon).", "r²SCAN single point, with a search for lower electronic states, in the DFT code, 7 runs (108 to 142 atoms): 302 to 1,147 s each on 16 vCPUs (AMD EPYC, Intel Xeon).", "r²SCAN single point, with a search for lower electronic states, in the DFT code, 2 runs (108 to 141 atoms): 42 to 128 s each on one H200.", "PBEsol stresses of the perfect crystal, for its lattice, in the DFT code (1 atoms): 5 s on 16 vCPUs (AMD EPYC).", "PBEsol single point, with a search for lower electronic states, in the DFT code, 3 runs (108 to 142 atoms): 203 to 493 s each on 16 vCPUs (AMD EPYC, Intel Xeon).", "PBEsol single point, with a search for lower electronic states, in the DFT code, 2 runs (108 to 141 atoms): 21 to 81 s each on one H200.", "RPBE stresses of the perfect crystal, for its lattice, in the DFT code (1 atoms): 5 s on 16 vCPUs (AMD EPYC).", "RPBE single point, with a search for lower electronic states, in the DFT code, 3 runs (108 to 142 atoms): 273 to 513 s each on 16 vCPUs (AMD EPYC, Intel Xeon).", "RPBE single point, with a search for lower electronic states, in the DFT code, 2 runs (108 to 141 atoms): 22 to 77 s each on one H200.", "r²SCAN relaxation, 8 runs (140 to 142 atoms): 1,083 to 3,978 s each on 16 vCPUs (AMD EPYC, Intel Xeon, Intel Xeon 6975P-C).", "r²SCAN single point, with a search for lower electronic states, in the DFT code, 2 runs (142 atoms): 173 to 184 s each on one H100.", "PBEsol single point, with a search for lower electronic states, in the DFT code, 2 runs (142 atoms): 95 to 115 s each on one H100.", "RPBE single point, with a search for lower electronic states, in the DFT code, 2 runs (142 atoms): 103 to 117 s each on one H100."]}